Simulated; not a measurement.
{"material": "amorphous Al₆₉Hf₃₁ oxynitride with 6% N", "family": "amorphous high-κ oxides", "design": {"base": "Al", "second": "Hf", "second_percent": 31, "third": null, "third_percent": 0, "fourth": null, "fourth_percent": 0, "nitrogen": 6}, "nominal_atomic_percent": {"Al": 26.47, "Hf": 11.89, "N": 3.7, "O": 57.94}, "method": "One cell of this glass, which learned potentials quenched from the melt and DFT then relaxed. One cell's values scatter about the glass's. Springs kept the hot anions from pairing. So fast a quench leaves more disorder than a real glass has, and the composition may really crystallise or unmix. VASP then calculated the cells in r²SCAN+rVV10 at one k-point, without spin. A cell counts as relaxed if no force is over 0.15 eV/Å. A learned potential proposes how the ions follow a strain or a field, and directions in which it slides are pinned. That can leave one cell's modulus a fifth too high. The moduli are Voigt's averages, an upper bound. Neighbours are counted within 1.32 times the cation's usual distance to its three nearest anions, and their means are over the cations. The mean bond length averages each kind of bond's median. The formation energy is from the elements' crystals and molecules, whose runs had their own cutoff and k-meshes, with no correction. The electrons' responses are plain r²SCAN's. The spectrum is of independent electrons on a finer mesh, with the empty bands raised by HSE06's shift. Tauc's line is fitted where α is 30,000 to 200,000 per cm, and no gap is given where it ends well below the cells' lowest transitions. The index is at 633 nm, from ε∞ in a finite field, with that spectrum's dispersion.", "check_against_measurements": {"summary": "Against measurements on dense films and bulk glasses of oxides and oxynitrides, this method's mean error, and its root-mean-square error in a change, were: density 1% low and 5% (45 cases); Young's modulus 18% low and 21% (29 cases); index 1% high and 3% (34 cases); dielectric constant κ 3% low and 37% (76 cases); Tauc gap 13% low and 23% (31 cases, and 1 with no value). Over amorphous materials of all sorts, they were 1% high and 2% for 50 bond lengths, and 1% high and 13% for 53 coordination numbers. No formation energy or thermal conductivity was compared.", "properties": {"density": {"bar": "met", "least_change_taken_as_resolved": "12%"}, "Young's modulus": {"bar": "missed, with an error in a change of 21% (23% among films), against a bar of 11% and 64% for predicting no change", "least_change_taken_as_resolved": "26%"}, "refractive index": {"bar": "missed, with an error in a change of 4.1% among films, against a bar of 3.5% and 19% for predicting no change", "least_change_taken_as_resolved": "7%"}, "dielectric constant κ": {"bar": "missed, with an error in a change of 37% (45% among films), against a bar of 15% and 90% for predicting no change", "least_change_taken_as_resolved": "57%"}, "Tauc gap": {"bar": "missed, with an error in a change of 23%, against a bar of 9% and 39% for predicting no change", "least_change_taken_as_resolved": "26%"}, "mean bond length": {"bar": "missed, with an error in a change of 2.7% among films, against a bar of 2% and 22% for predicting no change", "least_change_taken_as_resolved": "4%"}, "mean coordination number": {"bar": "missed, with an error in a change of 13% (15% among films), against a bar of 10% and 69% for predicting no change", "least_change_taken_as_resolved": "17%"}}}, "atoms_in_the_cell": {"Al": 26, "Hf": 12, "N": 4, "O": 57}, "density_g_per_cm3": 5.532, "youngs_modulus_gpa": 155.565, "mean_coordination": 4.947, "mean_bond_length_angstrom": 1.919, "formation_energy_ev_per_atom": -3.236, "static_dielectric_constant": 10.613, "refractive_index": 1.854, "tauc_gap_ev": 5.213, "bulk_modulus_gpa": 121.848, "shear_modulus_gpa": 60.427, "electronic_dielectric_constant": 3.357, "hse06_gap_between_levels_at_gamma_ev": 4.943, "failures": [], "structure_from_the_learned_potential": {"cubic_cell_side_angstrom": 10.492, "positions_angstrom": {"Al": [[10.477, 5.602, 7.295], [2.679, 2.495, 2.484], [0.646, 1.813, 4.774], [9.861, 5.469, 2.603], [10.099, 9.459, 4.062], [1.358, 5.099, 1.076], [7.897, 2.047, 5.797], [9.629, 8.57, 1.338], [4.064, 1.645, 8.629], [9.572, 3.803, 9.931], [2.545, 6.29, 8.77], [1.448, 4.813, 4.382], [5.602, 6.475, 8.599], [1.472, 9.927, 0.749], [6.632, 7.873, 3.486], [9.211, 1.032, 9.96], [7.379, 3.836, 8.512], [7.672, 0.296, 3.022], [1.603, 2.204, 0.092], [9.423, 0.098, 6.882], [1.271, 0.295, 8.427], [3.593, 2.003, 5.395], [4.625, 7.784, 5.763], [8.054, 8.782, 9.222], [5.776, 0.026, 6.644], [3.879, 9.053, 8.851]], "Hf": [[7.909, 8.047, 6.474], [4.357, 5.267, 3.656], [2.225, 7.576, 3.074], [1.74, 8.332, 6.187], [4.318, 10.259, 3.427], [7.803, 6.052, 0.699], [1.82, 3.401, 7.486], [4.715, 7.525, 0.782], [7.941, 5.127, 5.165], [6.034, 0.601, 0.271], [6.317, 2.901, 2.608], [5.159, 4.277, 6.636]], "N": [[4.007, 7.252, 9.27], [2.232, 1.851, 8.892], [1.127, 5.74, 2.801], [7.293, 3.637, 6.588]], "O": [[8.986, 9.51, 5.433], [2.146, 1.014, 1.281], [5.011, 9.402, 10.39], [8.913, 9.541, 2.722], [9.645, 1.706, 5.827], [4.68, 0.043, 8.082], [1.68, 6.02, 10.201], [2.164, 3.537, 1.064], [0.989, 9.976, 6.866], [5.181, 2.063, 9.865], [10.207, 10.141, 0.331], [8.334, 5.066, 9.416], [0.664, 8.079, 4.471], [7.187, 4.346, 1.673], [5.302, 6.321, 6.677], [4.342, 3.508, 2.565], [7.402, 1.765, 4.083], [7.513, 1.336, 1.575], [5.784, 4.613, 8.513], [6.186, 4.483, 4.283], [2.762, 6.124, 4.694], [8.729, 7.839, 10.474], [8.938, 6.202, 6.69], [3.236, 8.748, 4.657], [0.936, 8.531, 1.752], [5.167, 7.123, 4.163], [10.372, 2.317, 0.06], [9.047, 6.935, 2.198], [7.414, 0.682, 6.819], [9.058, 9.022, 7.812], [3.776, 3.822, 5.11], [7.716, 7.095, 4.64], [10.08, 0.826, 8.397], [1.212, 6.881, 7.557], [0.547, 0.366, 3.887], [1.912, 1.98, 6.042], [3.542, 8.92, 2.06], [7.717, 10.401, 9.812], [3.523, 8.446, 7.074], [1.356, 3.132, 3.708], [4.232, 2.506, 7.117], [9.243, 4.518, 3.933], [4.856, 0.709, 5.323], [6.061, 6.316, 10.312], [6.346, 9.637, 3.42], [3.1, 4.844, 7.824], [3.643, 6.307, 2.04], [3.151, 1.359, 3.765], [0.763, 4.617, 6.008], [2.211, 9.661, 9.526], [6.908, 7.761, 8.304], [6.043, 8.868, 6.061], [6.484, 7.397, 1.844], [9.975, 4.78, 0.936], [8.239, 2.582, 9.401], [0.19, 4.232, 8.463], [5.124, 1.066, 2.072]]}}, "structure_relaxed_by_dft": {"cubic_cell_side_angstrom": 10.459, "positions_angstrom": {"Al": [[10.427, 5.575, 7.302], [2.631, 2.48, 2.469], [0.61, 1.776, 4.73], [9.909, 5.413, 2.676], [10.046, 9.396, 4.036], [1.389, 5.076, 1.093], [7.872, 2.033, 5.813], [9.617, 8.521, 1.326], [4.059, 1.652, 8.556], [9.555, 3.776, 9.926], [2.533, 6.281, 8.766], [1.636, 4.711, 4.468], [5.598, 6.463, 8.567], [1.498, 9.87, 0.74], [6.636, 7.884, 3.464], [9.208, 1.009, 9.936], [7.33, 3.789, 8.521], [7.669, 0.315, 3.018], [1.616, 2.186, 0.074], [9.423, 0.064, 6.853], [1.274, 0.276, 8.368], [3.524, 1.997, 5.348], [4.584, 7.753, 5.7], [8.045, 8.739, 9.196], [5.753, 0.029, 6.58], [3.874, 9.031, 8.802]], "Hf": [[7.855, 8.02, 6.444], [4.307, 5.3, 3.631], [2.235, 7.586, 3.063], [1.741, 8.252, 6.146], [4.308, 10.244, 3.392], [7.814, 6.022, 0.737], [1.83, 3.395, 7.433], [4.747, 7.534, 0.757], [7.886, 5.104, 5.177], [6.043, 0.646, 0.24], [6.266, 2.875, 2.646], [5.115, 4.298, 6.595]], "N": [[4.014, 7.24, 9.244], [2.237, 1.836, 8.844], [1.252, 5.647, 2.864], [7.269, 3.612, 6.607]], "O": [[8.937, 9.463, 5.401], [2.15, 0.998, 1.266], [5.017, 9.419, 10.334], [8.86, 9.482, 2.698], [9.61, 1.666, 5.807], [4.64, 0.051, 7.999], [1.654, 6.03, 10.195], [2.192, 3.519, 1.031], [0.959, 9.904, 6.818], [5.219, 2.095, 9.742], [10.196, 10.091, 0.334], [8.303, 5.018, 9.424], [0.655, 8.035, 4.436], [7.086, 4.387, 1.774], [5.308, 6.329, 6.636], [4.293, 3.503, 2.615], [7.366, 1.763, 4.1], [7.49, 1.37, 1.592], [5.761, 4.619, 8.456], [6.031, 4.446, 4.431], [2.802, 6.271, 4.777], [8.726, 7.783, 10.438], [8.892, 6.171, 6.679], [3.233, 8.794, 4.611], [0.944, 8.471, 1.733], [5.157, 7.131, 4.095], [10.355, 2.295, 0.08], [9.105, 6.889, 2.226], [7.387, 0.655, 6.812], [9.036, 8.972, 7.78], [3.475, 3.9, 5.082], [7.676, 7.058, 4.617], [10.055, 0.816, 8.363], [1.2, 6.85, 7.554], [0.516, 0.336, 3.832], [1.862, 1.926, 6.018], [3.52, 8.923, 2.007], [7.721, 10.349, 9.811], [3.51, 8.401, 7.036], [1.298, 3.082, 3.678], [4.164, 2.539, 7.038], [9.155, 4.464, 3.936], [4.851, 0.773, 5.273], [6.088, 6.31, 10.27], [6.327, 9.641, 3.395], [3.106, 4.845, 7.815], [3.665, 6.323, 2.004], [3.118, 1.347, 3.735], [0.765, 4.608, 6.01], [2.212, 9.622, 9.475], [6.871, 7.765, 8.271], [6.001, 8.847, 5.99], [6.519, 7.422, 1.819], [9.966, 4.744, 0.983], [8.206, 2.546, 9.418], [0.2, 4.196, 8.455], [5.098, 1.1, 2.024]]}}, "run_times": ["melt and quench on the learned potential PET-MAD-S 1.6 (with VASP's single points, to correct its pressure), 6 runs (99 to 104 atoms): 2,856 to 2,964 s each on 4 vCPUs (Intel Xeon).", "r²SCAN+rVV10 relaxation in VASP, 6 runs (99 to 104 atoms): 197 to 481 s each on 16 vCPUs (AMD EPYC, Intel Xeon).", "r²SCAN response to a field in VASP, 4 runs (99 to 104 atoms): 783 to 1,427 s each on 16 vCPUs (AMD EPYC, Intel Xeon).", "r²SCAN+rVV10 force constants in VASP, 4 runs (99 to 104 atoms): 563 to 988 s each on 16 vCPUs (AMD EPYC).", "r²SCAN+rVV10 elastic constants in VASP, 6 runs (99 to 104 atoms): 597 to 1,381 s each on 16 vCPUs (AMD EPYC, Intel Xeon).", "HSE06 levels in VASP, 4 runs (99 to 104 atoms): 125 to 254 s each on 16 vCPUs (AMD EPYC, Intel Xeon).", "r²SCAN optical spectrum in VASP, 4 runs (99 to 104 atoms): 522 to 630 s each on 16 vCPUs (AMD EPYC, Intel Xeon)."]}